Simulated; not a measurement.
{"what": "The least recoil energy that knocks HfS off a surface, as in sputtering and in the ion step of plasma atomic layer etching", "surface": "a rearranged form of bare monoclinic HfO₂(001), then modified (O replaced by S: 12 in the cell, or 11.4 per nm²)", "kick": "It's given to the group HfS, led by its Hf, with ligands that it shared with its neighbours, along the outward normal. All its atoms get the same velocity, whereas a real collision usually hits one. Of a recoil of the Hf alone, only 85% would be the motion of the group as a whole, so its threshold could be quite different.", "series": "Other records change the material, its ending, the modifier, its coverage, the kicked atoms or the angle.", "method": "Born–Oppenheimer molecular dynamics in plane-wave PAW DFT, with r²SCAN in VASP, a cutoff of 400 eV and no dipole correction. It has Γ alone, Gaussian smearing of 0.08 eV, whose free energy it follows, and the PAW files Hf_pv, O and S.", "search": "The kicked atoms are given one common velocity, and the rest start still, at 0 K. Velocity Verlet moves them on VASP's forces, with no thermostat and a time step that keeps each move under about 0.1 Å. As bonds stretch, the electrons are solved again from spin-polarised starts, and a lower state is taken. A trial near the threshold then goes back to about where that state became the lower. The energy that it still gains is added to the outward motion of the kicked atoms and their ligands. A trial ends once the leading atom has turned back, or has come clear, with whatever it carries, by 2.5 Å more than the covalent radii's sum and at least 4 Å, or by 0.8 Å less once it's over the whole slab and pulled by under 0.2 eV/Å. One that does neither in 1.6 ps or 700 steps, or that nears the slab's next image, counts as not leaving. One that is clear counts as leaving if it has energy to spare. That is its kinetic energy along the normal, less the binding that remains and the numerical drift of the total energy, of which a hot molecule, or one with atoms that weren't kicked, is charged only its rise's share. The binding comes from the slab and the fragment calculated apart, each neutral and as it stands. Kicks are tried until one that takes it off and one that doesn't lie within 6%. That assumes that a stronger kick never does less, which can fail where the atom runs into others or can take them with it. Where that seemed likely, a weaker kick was tried too.", "limits": "This is one site and one direction, and counts only the first flight. What leaves is taken to be neutral, and the electrons stay in their lowest state that was found. Their total spin is free to change, which a real flight may be too quick for, and would then cost more. There are no vibrations, which would spread the threshold, and no spin–orbit coupling, which would lower it for a heavy open-shell atom. It isn't the ion energy at which sputtering begins, since an ion passes on only part of its energy, and that has to be turned outwards.", "check_against_measurements": "Three thresholds in r²SCAN were checked against electron-beam damage. A threshold's largest part is the energy to free an atom, which was checked by 24 elements' cohesive energies, without zero-point or spin–orbit terms. In r²SCAN those are a mean of 0.36 eV (6%) off, and the differences between elements 0.51 eV (25%), of which 94% have the right sign. The three thresholds meet the marks that were set beforehand, and those differences miss theirs, of 20%. Neither check has a surface of this sort, so it's unchecked.", "slab": "Hf₃₂O₅₂S₁₂, over 106 Å². The slab was cut from the bulk crystal, with 4 trilayers, of which the lowest is held. Its back is bare and relaxed. All that, and any count in its name, describes the surface as it was first made. A further search with nothing added, on learned potentials and then in DFT, found a rearranged form, which is the start here. Its energy against the first, in eV a cell, is -0.35 in r²SCAN+rVV10, -0.07 in RPBE and -0.15 in rev-vdW-DF2. Back bonds broken: 2 Hf–O. New ones: 2 Hf–O. A real surface needn't have this form. The modified layer is the lowest, in r²SCAN+rVV10 in our DFT code, of those that learned potentials proposed after 13,944 trial structures. A plasma leaves a layer that is less ordered, and often thicker. Its lattice is r²SCAN+rVV10's, from our DFT code. Its free atoms were relaxed in r²SCAN in VASP, to a largest force of 0.04 eV/Å.", "threshold_in_r²SCAN": {"eV": 19.0, "between_eV": [18.52, 19.54], "found": "as the middle of those two kicks, to within 2.7%", "the_Hf_leaves_just_above_it_as": "HfS", "ratio_to_the_frozen_removal_energy": 1.22, "note": "After a kick of 18.52 eV, HfS₂ comes clear, but too slowly along the normal to get away. It then still has 2.3 eV of sideways motion, and wasn't followed further, so it might bounce off, and a kick under this threshold remove it in the end."}, "the_kicked_atoms": {"about": "In r²SCAN, before the kick. Bonds are judged by distance, up to 1.25 times the covalent radii's sum, but none is counted between a compound's cations, and only one for an H on a non-metal. Bader's charges scatter by about 0.1 e between like atoms.", "kicked_mass_Da": 210.6, "depth_of_the_Hf_under_the_highest_atom_Å": 1.36, "bonds_to_the_rest_Å": {"Hf–O": [2.1, 2.14], "Hf–S": [2.6, 2.64, 2.65, 2.72], "S–Hf": [2.59, 2.6]}, "bonds_within_the_group_Å": {"Hf–S": [2.48]}, "in_the_way": "Going straight, a kicked Hf would pass 2.25 Å from S 87. They're 2.60 Å apart at rest, and their covalent radii sum to 2.80. So it probably has to squeeze past, and the threshold may not be a measure of its bonds alone.", "Bader_charges_e": {"the_kicked_Hf": 2.3, "the_whole_group": 1.23, "mean_of_the_atoms_that_hold_it": {"Hf": 2.3, "O": -1.3, "S": -1.11}}, "the_slab's_gap_on_these_k_points_eV": 2.19}, "frozen_removal_energy": {"about": "The energy to take the kicked atoms far away with every atom frozen, theirs and the slab's, as single points on the r²SCAN structure. The slab and the free atoms are each neutral, and each the lowest that a few starting spins led to. The other methods start from r²SCAN's electronic states, and only rVV10 has long-range dispersion. Nothing relaxes, so it's more than a desorption energy.", "eV": {"r²SCAN": 15.55, "r²SCAN+rVV10": 16.07, "PBEsol": 15.3, "RPBE": 13.03, "HSE06": 15.75}, "the_methods": "agree that it costs energy", "spread_eV": 3.04, "spread_%_of_r²SCAN's": 19.5, "moments_in_r²SCAN_μB": {"free HfS": 0, "the slab that is left": 2.0}}, "trials_in_r²SCAN": [{"kick_eV": 15.74, "outcome": "the Hf turned back", "after_fs": 302, "steps_calculated": 104, "highest_rise_of_the_group's_centre_Å": 4.42, "drift_of_the_total_energy_%_of_the_kick": 2.3}, {"kick_eV": 18.52, "outcome": "HfS₂ comes clear, but would fall back", "after_fs": 442, "steps_calculated": 166, "highest_rise_of_the_group's_centre_Å": 5.84, "kinetic_energy_along_the_normal_eV": 0.04, "binding_that_remains_eV": 0.24, "spare_eV": -0.34, "gained_by_changes_of_spin_state_eV": 0.01, "drift_of_the_total_energy_%_of_the_kick": 2.0}, {"kick_eV": 19.54, "outcome": "HfS leaves", "after_fs": 358, "steps_calculated": 141, "highest_rise_of_the_group's_centre_Å": 7.11, "kinetic_energy_along_the_normal_eV": 1.09, "spare_eV": 0.4, "drift_of_the_total_energy_%_of_the_kick": 0.2}, {"kick_eV": 22.07, "outcome": "HfS leaves", "after_fs": 226, "steps_calculated": 100, "highest_rise_of_the_group's_centre_Å": 6.58, "kinetic_energy_along_the_normal_eV": 4.57, "binding_that_remains_eV": 0.53, "spare_eV": 3.86, "gained_by_changes_of_spin_state_eV": 0.02, "drift_of_the_total_energy_%_of_the_kick": 1.1}], "the_slowest_flight_that_left": {"about": "In r²SCAN, after the kick of 19.54 eV. The rise, the kinetic energy and the pull are along the normal, for the centre of mass of the kicked atoms with any ligands that hung on them, less any that have broken away. Their moment is that within the PAW spheres, which hold only part of it.", "columns": ["fs", "rise_Å", "kinetic_energy_eV", "the_cell's_potential_energy_eV", "pull_back_eV_per_Å", "moment_μB"], "rows": [[13.79, 0.57, 17.61, 1.83, 5.17, 0.0], [25.1, 1.01, 15.38, 3.46, 4.62, 0.0], [39.41, 1.53, 13.38, 4.62, 3.25, 0.0], [54.77, 2.05, 11.84, 6.13, 2.81, 0.0], [70.55, 2.55, 10.4, 7.45, 2.95, 0.0], [86.11, 3.02, 8.97, 8.86, 3.23, 0.0], [106.32, 3.57, 7.12, 9.94, 3.52, 0.0], [127.17, 4.06, 5.31, 10.93, 3.85, 0.0], [151.03, 4.55, 3.92, 11.54, 2.54, 0.49], [178.03, 5.02, 2.86, 12.36, 2.01, 0.49], [211.03, 5.51, 1.94, 13.57, 1.64, 0.58], [253.03, 6.02, 1.35, 13.43, 0.61, 0.24], [301.03, 6.53, 1.19, 12.99, 0.16, 0.0], [349.03, 7.02, 1.1, 13.45, 0.17, 0.0]], "hardest_pull_eV_per_Å": 5.25, "at_a_rise_of_Å": 0.66, "as_HfS_comes_clear": {"angle_from_the_normal_deg": 53, "kinetic_energy_of_its_sideways_motion_eV": 1.85, "kinetic_energy_of_its_rotation_and_vibration_eV": 0.29, "kinetic_energy_of_the_slab_eV": 3.37, "largest_move_of_an_atom_of_the_slab_Å": 2.03}}, "tests_of_the_method": {"The frozen removal energy in r²SCAN on a shifted 2×2 mesh": {"eV": 15.58, "difference_eV": 0.03, "difference_%": 0.2}, "The frozen removal energy in r²SCAN with harder or semicore PAW files at 600 eV": {"eV": 15.49, "difference_eV": -0.06, "difference_%": -0.4}}, "structure": {"about": "In Å, with atoms counted from 0.", "cell": [[10.179, 0.0, 0.0], [0.0, 10.368, 0.0], [0.0, 0.0, 24.6]], "symbols": ["O", "O", "O", "O", "O", "O", "O", "O", "Hf", "Hf", "Hf", "Hf", "Hf", "Hf", "Hf", "Hf", "O", "O", "O", "O", "O", "O", "O", "O", "O", "O", "O", "O", "O", "O", "O", "O", "Hf", "Hf", "Hf", "Hf", "Hf", "Hf", "Hf", "Hf", "O", "O", "O", "O", "O", "O", "O", "O", "O", "O", "O", "O", "O", "O", "O", "Hf", "Hf", "Hf", "Hf", "Hf", "Hf", "Hf", "O", "O", "O", "O", "O", "O", "Hf", "Hf", "Hf", "Hf", "O", "O", "S", "S", "S", "O", "Hf", "O", "O", "O", "Hf", "Hf", "O", "S", "S", "S", "S", "S", "S", "S", "Hf", "Hf", "S", "S"], "positions": [[4.043, 3.686, 2.0], [4.043, 8.87, 2.0], [9.132, 3.686, 2.0], [9.132, 8.87, 2.0], [1.29, 1.035, 2.263], [1.29, 6.219, 2.263], [6.38, 1.035, 2.263], [6.38, 6.219, 2.263], [2.806, 4.949, 2.895], [2.806, 10.134, 2.895], [7.896, 4.949, 2.895], [7.896, 10.134, 2.895], [0.106, 2.399, 3.099], [0.106, 7.583, 3.099], [5.196, 2.399, 3.099], [5.196, 7.583, 3.099], [1.55, 3.67, 3.667], [1.55, 8.854, 3.667], [6.64, 3.67, 3.667], [6.64, 8.854, 3.667], [3.633, 1.3, 3.998], [3.633, 6.484, 3.998], [8.723, 1.3, 3.998], [8.723, 6.484, 3.998], [3.913, 3.975, 4.595], [3.915, 9.16, 4.583], [9.005, 3.976, 4.583], [9.002, 9.159, 4.595], [0.893, 1.571, 4.965], [0.891, 6.761, 4.966], [5.981, 1.577, 4.966], [5.983, 6.755, 4.965], [2.463, 2.801, 5.458], [2.454, 8.008, 5.467], [7.543, 2.823, 5.467], [7.553, 7.985, 5.458], [4.769, 0.224, 5.807], [4.755, 5.422, 5.822], [9.844, 0.238, 5.822], [9.858, 5.408, 5.807], [1.172, 4.084, 6.363], [1.181, 9.306, 6.365], [6.271, 4.122, 6.366], [6.261, 9.269, 6.363], [3.242, 1.305, 6.684], [3.247, 6.532, 6.691], [8.336, 1.348, 6.691], [8.331, 6.49, 6.684], [3.545, 3.854, 7.175], [3.566, 9.048, 7.152], [8.656, 3.864, 7.152], [8.635, 9.039, 7.175], [0.53, 1.069, 7.623], [0.549, 6.253, 7.612], [5.638, 1.069, 7.612], [1.954, 4.843, 8.177], [2.099, 10.181, 8.123], [7.044, 10.027, 8.177], [4.388, 2.43, 8.391], [4.289, 7.537, 8.395], [9.378, 2.353, 8.395], [9.478, 7.615, 8.391], [0.522, 3.825, 9.131], [0.742, 8.957, 9.11], [8.045, 1.078, 9.3], [3.146, 3.773, 9.807], [3.139, 8.973, 9.746], [8.236, 8.957, 9.807], [2.895, 2.217, 11.192], [1.47, 8.642, 11.05], [3.356, 5.413, 11.163], [8.446, 0.229, 11.163], [2.919, 1.314, 9.249], [2.956, 6.262, 9.3], [10.572, 1.498, 10.705], [3.053, 7.458, 12.536], [2.785, 0.061, 12.413], [5.62, 6.253, 7.623], [7.188, 4.997, 8.123], [5.831, 3.773, 9.11], [5.611, 9.009, 9.131], [8.009, 6.498, 9.249], [6.559, 3.457, 11.05], [9.731, 3.955, 11.144], [8.228, 3.788, 9.746], [10.409, 6.485, 10.709], [4.629, 3.811, 12.551], [11.801, 4.071, 12.499], [7.874, 5.245, 12.413], [9.718, -1.373, 12.551], [8.142, 2.273, 12.536], [5.319, 1.3, 10.709], [7.984, 7.402, 11.192], [4.641, -1.229, 11.144], [6.712, -1.113, 12.499], [5.482, 6.682, 10.705]], "held_atoms": [0, 1, 2, 3, 4, 5, 6, 7, 8, 9, 10, 11, 12, 13, 14, 15, 16, 17, 18, 19, 20, 21, 22, 23], "kicked_atoms": [68, 76], "direction_of_the_kick": [0, 0, 1], "moves_of_over_0.2_Å_by_the_end_of_the_trial_at_19.54_eV": {"O 24": [-0.12, 0.03, 0.19], "O 26": [-0.06, 0.04, 0.2], "Hf 32": [-0.14, 0.08, 0.19], "Hf 36": [-0.22, 0.13, -0.12], "Hf 39": [0.0, -0.06, 0.28], "O 40": [-0.15, -0.09, 0.3], "O 44": [-0.25, -0.06, -0.03], "O 48": [-0.18, -0.1, 0.31], "O 50": [-0.15, -0.09, 0.3], "O 52": [-0.11, -0.13, 0.1], "O 53": [-0.24, -0.25, 0.43], "O 54": [-0.13, 0.22, 0.12], "Hf 55": [-0.17, -0.22, 0.43], "Hf 57": [-0.23, 0.2, -0.13], "Hf 58": [-0.04, 0.09, 0.55], "Hf 59": [-0.26, 0.06, 0.0], "Hf 60": [-0.14, -0.21, 0.17], "Hf 61": [-0.28, -0.02, 0.08], "O 62": [0.1, -0.55, 0.2], "O 63": [-0.05, -0.31, -0.06], "O 64": [0.03, -0.32, 0.23], "O 65": [0.21, 0.28, 0.2], "O 67": [-0.15, -0.36, 0.12], "Hf 68": [0.67, 2.85, 6.96], "Hf 69": [0.13, -0.8, -0.34], "Hf 70": [0.15, 0.01, 0.27], "Hf 71": [0.07, -0.51, 0.14], "O 73": [-0.3, 0.19, 0.3], "S 74": [0.22, -0.56, 0.4], "S 75": [0.12, 0.46, 0.03], "S 76": [0.85, 5.34, 7.95], "O 77": [-0.2, 0.03, 0.08], "Hf 78": [-0.2, 0.02, 0.1], "O 79": [0.34, -0.11, 0.29], "O 81": [0.11, -0.35, 0.24], "Hf 82": [0.37, -0.37, 0.5], "Hf 83": [0.43, -0.72, 0.31], "O 84": [0.32, -0.38, 0.6], "S 85": [0.73, -1.02, 0.84], "S 86": [0.61, 0.86, 0.54], "S 87": [1.62, 0.04, 1.22], "S 88": [0.01, -0.09, 0.36], "S 89": [0.09, -0.91, -0.38], "S 90": [0.09, -0.43, 0.43], "S 91": [-0.17, -0.01, 0.45], "Hf 92": [-0.33, -0.42, 0.15], "S 94": [0.05, -0.25, 0.24], "S 95": [-0.09, 0.0, -0.2]}}, "run_times": ["r²SCAN relaxation in VASP (96 atoms): 612 s on 16 vCPUs (AMD EPYC).", "single point in VASP (r²SCAN), 9 runs (93 to 96 atoms): 131 to 823 s each on 16 vCPUs (AMD EPYC, Intel Xeon).", "single points of a free atom or molecule in VASP, in several spin states (r²SCAN), 5 runs (2 to 3 atoms): 83 to 364 s each on 16 vCPUs (AMD EPYC, Intel Xeon).", "a leg of a r²SCAN trajectory in VASP, 18 runs (96 atoms): 781 to 5,200 s each on 16 vCPUs (AMD EPYC, Intel Xeon).", "single points in VASP (r²SCAN, r²SCAN+rVV10, PBEsol, RPBE), 2 runs (94 to 96 atoms): 297 to 570 s each on 16 vCPUs (AMD EPYC, Intel Xeon).", "single points of a free atom or molecule in VASP, in several spin states (r²SCAN, r²SCAN+rVV10, PBEsol, RPBE) (2 atoms): 180 s on 16 vCPUs (AMD EPYC).", "r²SCAN single point in VASP, with Bader's charges by critic2 (96 atoms): 207 s on 16 vCPUs (AMD EPYC).", "single points in VASP (r²SCAN, HSE06), 2 runs (94 to 96 atoms): 717 to 2,180 s each on 16 vCPUs (AMD EPYC).", "single points of a free atom or molecule in VASP, in several spin states (r²SCAN, HSE06) (2 atoms): 167 s on 16 vCPUs (AMD EPYC)."]}